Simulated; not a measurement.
{"title": "Surface group's replacement, on hydroxylated β-Ga₂O₃(010), with 5.8 terminal OH and 5.8 bridging OH per nm²: EtOH replaces a surface OH with OEt, releasing H₂O", "sort": "surface group's replacement", "process": "Steps of this sort occur in a surface's treatment before or during atomic layer deposition. These molecules and this surface are one of many combinations that were calculated for comparison, and need not be a working process.", "equation": "OH* + EtOH → OEt* + H₂O", "notation": "A star marks what is bound to the surface.", "surface": "hydroxylated β-Ga₂O₃(010), with 5.8 terminal OH and 5.8 bridging OH per nm²", "molecules": ["EtOH, ethanol", "H₂O, water"], "series": [{"series": "on several surfaces: EtOH replaces a surface OH with OEt, releasing H₂O", "what_changes": "the surface", "here": "hydroxylated β-Ga₂O₃(010), with 5.8 terminal OH and 5.8 bridging OH per nm²"}, {"series": "on hydroxylated β-Ga₂O₃(010), with 5.8 terminal OH and 5.8 bridging OH per nm²: HY replaces a surface OH with Y, releasing H₂O", "what_changes": "the molecule HY", "here": "EtOH"}], "method": {"slab": "The slab was cut from the bulk crystal, with 6 planes, of which the lowest 2 are held. Water was split on it, at places that were sought with the learned potential PET-MAD and ranked in r²SCAN+rVV10. Its back has the same ending, which is held too. The cell has r²SCAN+rVV10's own lattice constants. For this record DFT relaxed all but the 64 held atoms of the slab's 168 (Ga₄₈H₃₂O₈₈), in a periodic cell of 11.59 by 12.21 Å at 104° (1.37 nm²) that is 27.5 Å high.", "dft": "Plane-wave PAW DFT in our DFT code, with a cutoff of 540 eV (around which the plane waves fade out), the Γ point alone, Gaussian smearing of 0.01 eV and a dipole correction. Each gas is one molecule in a box, at the same cutoff. Structures were converged on r²SCAN+rVV10's own forces, to 0.03 eV/Å unless a doubt says otherwise, by our optimiser, in which a learned potential only chooses the next point. Each energy is then a single point with a search for lower electronic states, magnetic ones included. The values in HSE06-D3(BJ), rev-vdW-DF2, RPBE and ωB97M-V are such single points on r²SCAN+rVV10's structures, and not those methods' own minima or saddles. RPBE has no dispersion term, so can put a state that dispersion binds, as it does a large adsorbed molecule, far too high.", "search": "Paths were searched with the potential PET-MAD (PET-MAD-S 1.6, learned from r²SCAN without spin), with D3(BJ) added. From 8 choices of reacting atoms it relaxed 224 poses with the bonds half made, tried to climb from 32 of them to saddles, and drove the bonds from 20 other starts, and found 44 paths, repeats included. The choices were of these sorts: in place of an OH bonded to one Ga, with the molecule's hydrogen going straight to the OH; in place of an OH bonded to one Ga, with the molecule's proton passed on by an OH bonded to one Ga; at a Ga atom bonded to five O, beside an OH bonded to one Ga, with the molecule's hydrogen going straight to the OH; in place of an OH bonded to one Ga, with the molecule's proton passed on by an OH bonded to two Ga. A second learned potential made 177 further searches for saddles and relaxed 200 poses of the adsorbed gas. 4 of the lowest paths were then tried in DFT. The record gives one that runs downhill from the gas if there is one, and otherwise the lowest, preferring those without side reactions. Each saddle has a negative curvature in DFT, and was followed down on both sides. A lower path, or another reaction altogether, may exist. Any barrier between the gas and the path's start wasn't searched for in DFT.", "zero_point_terms": "They are harmonic, from the vibrations of 17 atoms at and around the reacting bonds, with all the others held. Each is for r²SCAN+rVV10's own states, and needn't suit a method whose value is between others.", "warnings": "The optimiser's points go through the program's interface for dynamics, which can warn of a trajectory's energy whenever the search jumps to an unrelated structure. A real change of electronic state at a given structure shows against its single point, and is then listed as a doubt."}, "known_errors": ["This sort of step hasn't been checked against measurements. Where 17 of our saddles' energies from the gas were set against experiments, mostly for small molecules on silicon and metals, r²SCAN+rVV10 was off by 0.38 eV on average (70% of their mean size), and too low in 16. On the same structures the error was 0.30 eV (55%) in rev-vdW-DF2, 0.28 eV (51%) in RPBE.", "In 97 random steps of this kind, searched with one potential, a second search with twice the tries found a path more than 0.1 eV lower, or one with no barrier, in 16, where barriers averaged 0.9 eV. Three slower ones hadn't ended, and neither search can find a mechanism that wasn't among its routes.", "On our structures, mostly of non-metals, VASP's single points repeated 133 of r²SCAN+rVV10's barriers to 0.008 eV on average (1% of their mean size), and 159 reaction energies to 0.012 eV (1%). A finer k-mesh moved such values by under 0.01 eV on average (under 1%), and by 0.17 eV at most.", "Energies are electronic ones, extrapolated to no smearing, with no zero-point, thermal or entropy terms and no spin–orbit coupling. They hold for this slab and coverage, and the slab's size wasn't varied for this case."], "doubts": ["Some of these results are doubtful; see the notes after them."], "reacting_bonds": {"site_and_mechanism": "in place of an OH bonded to one Ga, with the molecule's hydrogen going straight to the OH", "bonds_to_form": ["H177–O155", "Ga127–O171"], "bonds_to_break": ["O171–H177"], "bonds_free_to_break_or_stay": ["Ga127–O155"]}, "outcome": "One saddle was found on the path. The path's largest rise is from the adsorbed complex to the products apart.", "values": [{"quantity": "barrier", "definition": "The energy of the saddle less that of the adsorbed complex. The path itself starts 0.14 eV above the latter, and no barrier between those two was calculated.", "eV": {"r²SCAN+rVV10": 0.74, "HSE06-D3(BJ)": 0.69, "rev-vdW-DF2": 0.65, "RPBE": 0.59, "ωB97M-V": 0.84}, "agreement": "The slab's 4 methods with dispersion span 0.19 eV, or 26% of r²SCAN+rVV10's value.", "zero_point_term_to_add_eV": {"r²SCAN+rVV10": -0.12}}, {"quantity": "saddle's energy from the gas", "definition": "The energy of the saddle less that of the reactants apart. It's negative where the saddle lies below the gas's level.", "eV": {"r²SCAN+rVV10": -0.37, "HSE06-D3(BJ)": -0.26, "rev-vdW-DF2": -0.23, "RPBE": 0.58, "ωB97M-V": -0.26}, "agreement": "The slab's 4 methods with dispersion agree on the sign, and span 0.14 eV, or 38% of r²SCAN+rVV10's value. RPBE, without dispersion, has the opposite sign to r²SCAN+rVV10.", "zero_point_term_to_add_eV": {"r²SCAN+rVV10": -0.05}}, {"quantity": "reverse barrier", "definition": "The energy of the saddle less that of the path's end.", "eV": {"r²SCAN+rVV10": 0.34, "HSE06-D3(BJ)": 0.42, "rev-vdW-DF2": 0.39, "RPBE": 0.59, "ωB97M-V": 0.42}, "agreement": "The slab's 4 methods with dispersion span 0.08 eV, or 24% of r²SCAN+rVV10's value.", "zero_point_term_to_add_eV": {"r²SCAN+rVV10": -0.08}}, {"quantity": "largest rise", "definition": "Each method's own largest rise from one state to a later one, between the reactants and the products, among the states that it calculated. In r²SCAN+rVV10 it's from the adsorbed complex to the products apart.", "eV": {"r²SCAN+rVV10": 1.03, "HSE06-D3(BJ)": 0.85, "rev-vdW-DF2": 0.81, "RPBE": 0.59, "ωB97M-V": 0.98}, "agreement": "The slab's 4 methods with dispersion span 0.22 eV, or 21% of r²SCAN+rVV10's value.", "zero_point_term_to_add_eV": {"r²SCAN+rVV10": -0.13}}, {"quantity": "adsorption energy", "definition": "The energy of the adsorbed complex less that of the reactants apart. It's negative where the gas binds, before it reacts. Only places near the reacting sites were searched.", "eV": {"r²SCAN+rVV10": -1.11, "HSE06-D3(BJ)": -0.95, "rev-vdW-DF2": -0.88, "RPBE": -0.01, "ωB97M-V": -1.1}, "agreement": "The slab's 4 methods with dispersion agree on the sign, and span 0.23 eV, or 21% of r²SCAN+rVV10's value.", "zero_point_term_to_add_eV": {"r²SCAN+rVV10": 0.07}}, {"quantity": "reaction energy", "definition": "The energy of the products apart less that of the reactants apart. It's negative where the step releases energy. The surface after was relaxed from this path's end, and may not be in its lowest form.", "eV": {"r²SCAN+rVV10": -0.09, "HSE06-D3(BJ)": -0.1, "rev-vdW-DF2": -0.07, "RPBE": 0.33, "ωB97M-V": -0.11}, "agreement": "The slab's 4 methods with dispersion agree on the sign, and span 0.04 eV. RPBE, without dispersion, has the opposite sign to r²SCAN+rVV10.", "zero_point_term_to_add_eV": {"r²SCAN+rVV10": -0.06}}, {"quantity": "reaction energy before anything leaves", "definition": "The energy of the path's end less that of the reactants apart.", "eV": {"r²SCAN+rVV10": -0.71, "HSE06-D3(BJ)": -0.69, "rev-vdW-DF2": -0.63, "RPBE": -0.01, "ωB97M-V": -0.67}, "agreement": "The slab's 4 methods with dispersion agree on the sign, and span 0.08 eV, or 11% of r²SCAN+rVV10's value.", "zero_point_term_to_add_eV": {"r²SCAN+rVV10": 0.03}}, {"quantity": "desorption energy of what leaves", "definition": "The energy of the products apart less that of the path's end. It includes the surface's relaxation afterwards, and no barrier to it was searched for.", "eV": {"r²SCAN+rVV10": 0.62, "HSE06-D3(BJ)": 0.59, "rev-vdW-DF2": 0.56, "RPBE": 0.34, "ωB97M-V": 0.56}, "agreement": "The slab's 4 methods with dispersion agree on the sign, and span 0.06 eV, or 10% of r²SCAN+rVV10's value. RPBE, without dispersion, has the same sign as r²SCAN+rVV10.", "zero_point_term_to_add_eV": {"r²SCAN+rVV10": -0.09}}], "rate_constants": {"about": "log₁₀ of rates in s⁻¹ over one saddle at one site, by harmonic transition-state theory. Each takes its method's energies, and r²SCAN+rVV10's quantum vibrations of the atoms that the zero-point terms cover, with those under 50 cm⁻¹ raised to that. The spread is that of the methods with dispersion. It isn't the whole error, since tunnelling, other paths, anharmonic motion and the other atoms' entropy are left out. None is given where a barrier is too low for the theory, or from a molecule that the method binds by under 3kT. They haven't been checked against measurements, and aren't rates of growth or etching.", "tables": [{"of": "From the gas over the saddle. It's for a free site and an ideal gas at 1 Torr, and holds while adsorbed molecules mostly desorb again. None is given where they would mostly fill the site. The products lie above this saddle, so the whole step can be far slower.", "rates": [{"celsius": 100, "log10_per_second": {"r²SCAN+rVV10": null, "HSE06-D3(BJ)": 4.5, "rev-vdW-DF2": 4.1, "RPBE": -6.8, "ωB97M-V": null}}, {"celsius": 200, "log10_per_second": {"r²SCAN+rVV10": 4.9, "HSE06-D3(BJ)": 3.7, "rev-vdW-DF2": 3.4, "RPBE": -5.2, "ωB97M-V": 3.7}, "spread_in_decades": 1.5}, {"celsius": 300, "log10_per_second": {"r²SCAN+rVV10": 4.2, "HSE06-D3(BJ)": 3.2, "rev-vdW-DF2": 3.0, "RPBE": -4.2, "ωB97M-V": 3.2}, "spread_in_decades": 1.2}, {"celsius": 400, "log10_per_second": {"r²SCAN+rVV10": 3.7, "HSE06-D3(BJ)": 2.9, "rev-vdW-DF2": 2.7, "RPBE": -3.4, "ωB97M-V": 2.8}, "spread_in_decades": 1.0}]}, {"of": "From the adsorbed complex over the saddle. The molecule can desorb instead, so this doesn't rank gases by how readily they react. The products lie above this saddle, so the whole step can be far slower.", "rates": [{"celsius": 100, "log10_per_second": {"r²SCAN+rVV10": 4.3, "HSE06-D3(BJ)": 5.0, "rev-vdW-DF2": 5.6, "RPBE": null, "ωB97M-V": 3.0}, "spread_in_decades": 2.6}, {"celsius": 200, "log10_per_second": {"r²SCAN+rVV10": 6.1, "HSE06-D3(BJ)": 6.7, "rev-vdW-DF2": 7.2, "RPBE": null, "ωB97M-V": 5.1}, "spread_in_decades": 2.1}, {"celsius": 300, "log10_per_second": {"r²SCAN+rVV10": 7.3, "HSE06-D3(BJ)": 7.8, "rev-vdW-DF2": 8.2, "RPBE": null, "ωB97M-V": 6.4}, "spread_in_decades": 1.8}, {"celsius": 400, "log10_per_second": {"r²SCAN+rVV10": 8.1, "HSE06-D3(BJ)": 8.5, "rev-vdW-DF2": 8.9, "RPBE": null, "ωB97M-V": 7.4}, "spread_in_decades": 1.5}]}, {"of": "Backwards from the path's end over the saddle. The molecule can desorb instead, so this doesn't rank gases by how readily they react.", "rates": [{"celsius": 100, "log10_per_second": {"r²SCAN+rVV10": 8.8, "HSE06-D3(BJ)": 7.6, "rev-vdW-DF2": 8.0, "RPBE": 5.3, "ωB97M-V": 7.7}, "spread_in_decades": 1.2}, {"celsius": 200, "log10_per_second": {"r²SCAN+rVV10": 9.5, "HSE06-D3(BJ)": 8.6, "rev-vdW-DF2": 8.9, "RPBE": 6.8, "ωB97M-V": 8.7}, "spread_in_decades": 0.9}, {"celsius": 300, "log10_per_second": {"r²SCAN+rVV10": 10.0, "HSE06-D3(BJ)": 9.2, "rev-vdW-DF2": 9.5, "RPBE": 7.8, "ωB97M-V": 9.3}, "spread_in_decades": 0.8}, {"celsius": 400, "log10_per_second": {"r²SCAN+rVV10": 10.3, "HSE06-D3(BJ)": 9.7, "rev-vdW-DF2": 9.9, "RPBE": 8.4, "ωB97M-V": 9.7}, "spread_in_decades": 0.6}]}]}, "notes": ["A separate search over sites and conformers found no product of this equation alone that lies more than 0.05 eV below this path's."], "states": {"about": "All of these are r²SCAN+rVV10's, unless a key names another method. An atom's number is its place in the cell, and a bonded neighbour is any atom within about 1.3 times the sum of the covalent radii, which at a saddle can be a mere contact. Energies count from the surface before the step, with any arriving gas far away. An imaginary wavenumber is from DFT's curvature along a direction that the optimiser's model gave, so its size is a lower limit. Stiff vibrations are the harmonic ones above 1300 cm⁻¹, of the atoms around the reacting bonds alone. A slab's gap and edges are those of the whole thin slab at its k-points, surface states and underside included, so they aren't the material's own. Where a molecule has no bound empty level, its LUMO is a state of its box. The dipole is the whole cell's, and is positive where its positive end is on top.", "in_order": [{"state": "the surface before the step", "is": "a minimum", "lengths_Å": {"Ga127–O155": 1.86}, "stiff_vibrations_per_cm": [3319, 3830], "bonded_neighbours_Å": {"Ga127": "O155 1.86, O129 1.88, O107 1.88, O135 1.94, O112 2.06", "O155": "H161 0.96, Ga127 1.86"}, "bader_charges_e": {"Ga127": 2.0, "O155": -1.25}, "gap_eV": {"r²SCAN+rVV10": 3.46, "HSE06-D3(BJ)": 4.69}, "band_edges_from_the_vacuum_eV": {"r²SCAN+rVV10": {"highest_filled": -6.92, "lowest_empty": -3.46}, "HSE06-D3(BJ)": {"highest_filled": -7.78, "lowest_empty": -3.09}}, "dipole_e_Å": -0.04}, {"state": "the arriving gas", "is": "a molecule of C₂H₆O", "lengths_Å": {"O171–H177": 0.96}, "bonded_neighbours_Å": {"O171": "H177 0.96, C170 1.43", "H177": "O171 0.96"}, "bader_charges_e": {"O171": -1.11, "H177": 0.56}, "homo_lumo_gap_eV": {"r²SCAN+rVV10": 6.35, "HSE06-D3(BJ)": 6.97}}, {"state": "the adsorbed complex", "is": "a minimum off the path, the lowest that was found with the gas whole, which may lie at another site", "energy_eV": -1.11, "lengths_Å": {"O171–H177": 0.97, "O171–Ga126": 2.13, "H177–Ga126": 2.63}, "bonded_neighbours_Å": {"Ga126": "O131 1.91, O106 1.92, O154 1.92, O138 1.97, O114 2.08, O171 2.13", "O171": "H177 0.97, C170 1.45, Ga126 2.13", "H177": "O171 0.97"}, "bader_charges_e": {"Ga126": 2.04, "O171": -1.17, "H177": 0.61, "sum over the atoms from the gas": 0.06}, "gap_eV": {"r²SCAN+rVV10": 3.5, "HSE06-D3(BJ)": 4.72}, "dipole_e_Å": 0.31, "other_bonds_since_the_reactants": "Ga126–O171 formed"}, {"state": "the path's start", "is": "a minimum", "energy_eV": -0.97, "lengths_Å": {"H177–O155": 3.32, "Ga127–O171": 2.08, "O171–H177": 0.97, "Ga127–O155": 1.89}}, {"state": "the saddle", "is": "a saddle", "energy_eV": -0.37, "lengths_Å": {"H177–O155": 1.13, "Ga127–O171": 1.96, "O171–H177": 1.31, "Ga127–O155": 2.22}, "angles_deg": {"O171–H177–O155": 146, "Ga127–O155–H177": 69, "H177–O171–Ga127": 77, "O155–Ga127–O171": 68}, "imaginary_wavenumber_per_cm": 431, "bonded_neighbours_Å": {"Ga127": "O129 1.90, O135 1.94, O107 1.95, O171 1.96, O112 2.01, O155 2.22", "O155": "H161 0.97, H177 1.13, Ga127 2.22", "O171": "C170 1.42, Ga127 1.96", "H177": "O155 1.13"}, "bader_charges_e": {"Ga127": 2.03, "O155": -1.27, "O171": -1.21, "H177": 0.63}, "gap_eV": {"r²SCAN+rVV10": 3.16, "HSE06-D3(BJ)": 4.34}, "dipole_e_Å": 0.05}, {"state": "the path's end", "is": "a minimum", "energy_eV": -0.71, "lengths_Å": {"H177–O155": 1.0, "Ga127–O171": 1.85, "O171–H177": 1.62, "Ga127–O155": 3.92}, "bonded_neighbours_Å": {"Ga127": "O171 1.85, O107 1.88, O129 1.90, O135 1.95, O112 2.04", "O155": "H161 0.96, H177 1.00", "O171": "C170 1.43, Ga127 1.85", "H177": "O155 1.00"}, "bader_charges_e": {"Ga127": 2.0, "O155": -1.23, "O171": -1.22, "H177": 0.65}, "gap_eV": {"r²SCAN+rVV10": 3.02, "HSE06-D3(BJ)": 4.22}, "dipole_e_Å": 0.04}, {"state": "the surface after the step", "is": "a minimum", "lengths_Å": {"Ga127–O171": 1.86}, "bonded_neighbours_Å": {"Ga127": "O171 1.86, O129 1.87, O107 1.88, O135 1.95, O112 2.07", "O171": "C170 1.42, Ga127 1.86"}, "bader_charges_e": {"Ga127": 2.0, "O171": -1.24}, "gap_eV": {"r²SCAN+rVV10": 3.13, "HSE06-D3(BJ)": 4.32}, "band_edges_from_the_vacuum_eV": {"r²SCAN+rVV10": {"highest_filled": -6.43, "lowest_empty": -3.3}, "HSE06-D3(BJ)": {"highest_filled": -7.25, "lowest_empty": -2.94}}, "dipole_e_Å": 0.08}, {"state": "the leaving gas", "is": "a molecule of H₂O", "lengths_Å": {"H177–O155": 0.96}, "stiff_vibrations_per_cm": [1642, 3810, 3912], "bonded_neighbours_Å": {"O155": "H161 0.96, H177 0.96", "H177": "O155 0.96"}, "bader_charges_e": {"O155": -1.14, "H177": 0.57}, "homo_lumo_gap_eV": {"r²SCAN+rVV10": 7.22, "HSE06-D3(BJ)": 7.97}}]}, "structures": {"about": "Positions in Å of the reacting groups and the atoms that hold them, with the vacuum along +z. The slab is periodic in its plane, so two bonded atoms may be printed a cell apart. The minima and saddles are r²SCAN+rVV10's.", "the path's start": "O107 4.42 7.83 14.06; O112 7.04 7.94 14.16; Ga127 5.54 7.85 15.64; O129 5.81 9.73 15.56; O135 5.84 5.89 15.64; O155 4.18 7.61 16.93; H161 3.56 8.35 16.91; C169 6.33 7.26 19.38; C170 6.86 8.30 18.43; O171 7.04 7.77 17.10; H172 7.04 6.43 19.48; H173 5.37 6.88 19.02; H174 6.19 7.69 20.37; H175 6.16 9.13 18.31; H176 7.83 8.70 18.76; H177 7.41 6.88 17.10", "the saddle": "O107 4.45 7.83 14.12; O112 7.07 7.95 14.18; Ga127 5.69 7.85 15.63; O129 5.83 9.74 15.55; O135 5.78 5.91 15.60; O155 3.99 7.64 17.04; H161 3.47 8.46 17.07; C169 6.99 8.13 19.73; C170 6.90 8.64 18.31; O171 6.28 7.66 17.49; H172 7.57 7.21 19.76; H173 5.99 7.93 20.13; H174 7.47 8.87 20.37; H175 6.33 9.58 18.27; H176 7.90 8.85 17.92; H177 4.98 7.68 17.59", "the path's end": "O107 4.39 7.85 14.08; O112 7.05 7.94 14.17; Ga127 5.55 7.87 15.56; O129 5.86 9.74 15.52; O135 5.86 5.95 15.63; O155 2.47 7.04 17.84; H161 1.84 7.73 18.04; C169 4.91 8.68 19.55; C170 5.73 8.34 18.33; O171 4.88 7.87 17.28; H172 4.36 7.82 19.90; H173 4.21 9.49 19.31; H174 5.56 9.03 20.36; H175 6.28 9.22 17.99; H176 6.47 7.56 18.57; H177 3.37 7.48 17.72"}, "notes_on_the_results": {"doubts": ["In the adsorbed complex, from which the barrier counts, the gas is bonded to Ga126 and not to the reacting site. It binds there by 1.11 eV in r²SCAN+rVV10, so much of that value may be its release, and not the reaction's own barrier."]}, "run_times": ["search for the step's paths with the learned potential PET-MAD and D3(BJ) (177 atoms): 5,978 s on 16 vCPUs (AMD EPYC).", "first guesses at the step's saddles with the learned potential PET-MAD and D3(BJ) (177 atoms): 651 s on 16 vCPUs (AMD EPYC).", "searches for saddles and their ends with a learned potential, and not DFT, 3 runs (177 atoms): 41 to 446 s each on one shared H100.", "turning groups about their bonds, with no energies: 5 s on 4 vCPUs (AMD EPYC).", "relaxations with a learned potential, and not DFT, 2 runs (174 to 177 atoms): 51 to 54 s each on one shared H100.", "checks of the proposed structures with the learned potential PET-MAD and D3(BJ), 2 runs (177 atoms): 47 to 328 s each on 8 vCPUs (Intel Xeon).", "r²SCAN+rVV10 relaxation in our DFT code, with the learned potential PET-MAD choosing the steps, 10 runs (168 to 177 atoms): 39 to 285 s each on 16 vCPUs (AMD EPYC, Intel Xeon).", "r²SCAN+rVV10 single point in our DFT code, with a search for lower electronic states, 13 runs (168 to 177 atoms): 55 to 815 s each on 16 vCPUs (AMD EPYC, AMD EPYC 9755, Intel Xeon, Intel Xeon 6975P-C, Intel Xeon Platinum 8488C).", "r²SCAN+rVV10 relaxation of a molecule in our DFT code, with the learned potential PET-MAD choosing the steps, 2 runs (3 to 9 atoms): 20 to 21 s each on 8 vCPUs (AMD EPYC, Intel Xeon).", "r²SCAN+rVV10 single point of a molecule in our DFT code, with a search for lower electronic states, 2 runs (3 to 9 atoms): 19 to 22 s each on 8 vCPUs (AMD EPYC, AMD EPYC 9755).", "r²SCAN+rVV10 search for saddles and their ends in our DFT code, with the learned potential PET-MAD choosing the steps (177 atoms): 717 s on 16 vCPUs (AMD EPYC).", "search for the lowest product with the learned potential PET-MAD and D3(BJ) (177 atoms): 645 s on 16 vCPUs (AMD EPYC).", "rev-vdW-DF2 single point of a molecule in our DFT code, with a search for lower electronic states, 2 runs (3 to 9 atoms): 15 to 30 s each on 8 vCPUs (AMD EPYC, Intel Xeon).", "RPBE single point of a molecule in our DFT code, with a search for lower electronic states, 2 runs (3 to 9 atoms): 9 to 11 s each on 8 vCPUs (AMD EPYC, AMD EPYC 9755).", "HSE06-D3(BJ) single point of a molecule in our DFT code, with a search for lower electronic states, 2 runs (3 to 9 atoms): 10 to 23 s each on 8 vCPUs (AMD EPYC, AMD EPYC 9755).", "ωB97M-V single point of a molecule in our DFT code, with a search for lower electronic states, 2 runs (3 to 9 atoms): 43 to 49 s each on 8 vCPUs (AMD EPYC, AMD EPYC 9755).", "rev-vdW-DF2 single point in our DFT code, with a search for lower electronic states (168 atoms): 60 s on 16 vCPUs (AMD EPYC).", "RPBE single point in our DFT code, with a search for lower electronic states (168 atoms): 49 s on 16 vCPUs (Intel Xeon).", "HSE06-D3(BJ) single point in our DFT code, with a search for lower electronic states (168 atoms): 18 s on one H200.", "ωB97M-V single point in our DFT code, with a search for lower electronic states (168 atoms): 33 s on one H200.", "rev-vdW-DF2 single points on 4 structures in our DFT code, with a search for lower electronic states (177 atoms): 780 s on 16 vCPUs (Intel Xeon).", "RPBE single points on 4 structures in our DFT code, with a search for lower electronic states (177 atoms): 278 s on 16 vCPUs (AMD EPYC 9755).", "HSE06-D3(BJ) single points on 4 structures in our DFT code, with a search for lower electronic states (177 atoms): 70 s on one H100.", "ωB97M-V single points on 4 structures in our DFT code, with a search for lower electronic states (177 atoms): 134 s on one H100.", "r²SCAN+rVV10 force constants by finite differences in our DFT code, 5 runs (168 to 177 atoms): 838 to 2,927 s each on 16 vCPUs (AMD EPYC, AMD EPYC 9755, Intel Xeon).", "r²SCAN+rVV10 force constants by finite differences in our DFT code, 2 runs (3 to 9 atoms): 63 to 183 s each on 8 vCPUs (AMD EPYC, AMD EPYC 9755)."]}